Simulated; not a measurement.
{"material": "P-3m1 Sb₂Te(0001) on Pm-3m NbO(110)", "family": "joints between two conductors", "design": {"substrate": "NbO", "film": "Sb2Te", "fit": 1}, "method": "One abrupt interface between two stoichiometric slabs in vacuum, at 0 K, with the film strained to the substrate. Indices are on the axes of each space group's standard setting. Each crystal was relaxed beforehand in r²SCAN+rVV10 in VASP. The learned potential PET-MAD ranked its faces and endings, and with D3 chose the arrangement, and but for magnetic metals and some other magnets set the film's thinning and inner displacements and each slab's far face, which DFT holds as they are. r²SCAN+rVV10 in our DFT code (PAW, 480 eV, dipole correction) relaxed up to 6 Å on each side of the interface, and the same atoms of each slab alone, for up to three pairs of endings. The values are those of the pair with the highest work of separation less the cost of its two cuts, which is the potential's less what the bare slabs gain in DFT.", "check_against_measurements": {"summary": "The works were compared with published values for 30 pairs. The 6 pairs of solid elements, whose values rest on estimated surface energies, were 0.27 J/m² off (root mean square), but the 24 of a metal on a carbide, nitride or boride, mostly measured as liquid drops and then raised by 28% (the median by which the solid metals' calculated surface energies exceed their liquids' measured surface tensions), were 1.3 J/m² too high on average, and their differences hardly beat predicting none (1.15 against 1.26 J/m²). The work functions of 41 faces, nearly all of elements, were 0.31 eV off, and 0.11 eV too low on average. Works between other compounds, and the distance, are unchecked. About a fifth of the library was added after this comparison: most of its magnets, ordered alloys and semimetals, every crystal of over 24 atoms, and those with Pr, Nd or a noble gas.", "properties": {"work of separation": {"bar": "missed, with an error in a change of 1.18 J/m², against a bar of 0.45 and 1.44 for predicting no change", "least_change_taken_as_resolved": "1.45 J/m²"}, "contact potential": {"bar": "missed, with an error in a change of 0.41 eV, against a bar of 0.30 and 0.82 for predicting no change", "least_change_taken_as_resolved": "0.45 eV"}}}, "warnings": ["Nothing tests how far the two crystals would react in time, or whether this interface could be grown. Other faces, endings or oxygen contents can give very different values."], "caution": "Some of these results are doubtful; see the notes after them.", "substrate": {"formula": "NbO", "space_group": "Pm-3m", "lattice_lengths_A": [4.208, 4.208, 4.208], "face": "(110)", "cells_in_the_ending": 1, "outer_planes_before_relaxing": "NbO, NbO at 1.5 Å, Nb₂O₂ at 3.0 Å (the cut goes through a plane of Nb₂O₂, and leaves it partly filled, with NbO)", "on_the_relaxed_bare_face": "each element's outermost atom lies at a depth of 0.0 Å for O and 0.4 Å for Nb", "bare_work_function_eV": 2.54}, "film": {"formula": "Sb2Te", "space_group": "P-3m1", "lattice_lengths_A": [4.316, 4.316, 17.768], "face": "(0001)", "cells_in_the_ending": 1, "outer_planes_before_relaxing": "Te, Sb at 1.7 Å", "on_the_relaxed_bare_face": "each element's outermost atom lies at a depth of 0.0 Å for Te and 1.7 Å for Sb", "note": "The lattice lengths are the unstrained crystal's, and the bare levels the strained film's.", "bare_work_function_eV": 4.04}, "fit": "10 cells of Sb₂Te(0001) on 6 of NbO(110), with [1-100] along [1-11], in 150.3 Å² and 234 atoms; the film is strained by −2.5% and −4.5% in the plane and +5.5% along its normal", "values": {"work_of_separation_J_per_m2": 1.9, "shortest_distance_across_A": 2.79, "contact_potential_eV": 1.5}, "standard_errors": {}, "definitions": {"work_of_separation_J_per_m2": "The energy to part the interface into two relaxed slabs, with the film still strained.", "shortest_distance_across_A": "The shortest distance between an atom of the substrate and one of the film.", "contact_potential_eV": "The film's work function less the substrate's, on the bare faces that join."}, "search": ["the learned potential PET-MAD, with D3's dispersion, relaxed 32 placings of 2 pairs of endings, and has a work of separation of 1.72 J/m² for this one", "NbO ends, before relaxing and in one cell of its face, in NbO, NbO at 1.5 Å, Nb₂O₂ at 3.0 Å (the cut goes through a plane of Nb₂O₂, and leaves it partly filled, with NbO)", "Sb₂Te ends, before relaxing and in one cell of its face, in Te, Sb at 1.7 Å"], "other_endings": ["in the same DFT with Sb₂Te ending in Sb, Sb at 1.5 Å, which ranks 0.85 J/m² behind: contact potential +1.49 eV and work of separation 1.05 J/m², with a bare work function of 4.04 eV for Sb₂Te and Sb–O nearest across (its joined cell's furthest atom, of Sb, moved 2.24 Å; less sure, for a rearranged joined cell and the start of a reaction or of mixing)"], "bonding": "shortest distance across 2.79 Å (Te–Nb, the film's atom first); contacts within 1.17 times their covalent radii and 0.7 Å of both atoms' shortest: Te–Nb 22.6 per nm² at 2.79–3.50 Å, Sb–Nb 1.3 per nm² at 2.93–3.06 Å", "structure": {"cell_A": [[4.208, 5.952, 0.0], [-16.834, 11.903, 0.0], [0.0, 0.0, 44.8]], "symbols": "Nb O Nb O Nb Nb O O Nb O Nb Nb O O Nb O Nb Nb O O Nb O Nb O Nb O Nb O Nb Nb O O Nb O Nb Nb O O Nb O Nb Nb O O Nb O Nb O Nb O Nb O Nb Nb O O Nb O Nb Nb O O Nb O Nb Nb O O Nb O Nb O Nb O Nb O Nb Nb O O Nb O Nb Nb O O Nb O Nb Nb O O Nb O Nb O Nb O Nb O Nb Nb O O Nb O Nb Nb O O Nb O Nb Nb O O Nb O Nb O Nb O Nb O Nb Nb O O Nb O Nb Nb O O Nb O Nb Nb O O Nb O Nb O Sb Sb Sb Sb Te Sb Te Sb Te Sb Sb Sb Sb Te Sb Te Sb Te Sb Sb Sb Sb Te Sb Te Sb Te Sb Sb Sb Sb Te Sb Te Sb Te Sb Sb Sb Sb Te Sb Te Sb Te Sb Sb Sb Sb Te Sb Te Sb Te Sb Sb Sb Sb Te Sb Te Sb Te Sb Sb Sb Sb Te Sb Te Sb Te Sb Sb Sb Sb Te Sb Te Sb Te Sb Sb Sb Sb Te Sb Te Sb Te", "substrate_atoms": 144, "positions_from_the_learned_potential_A": [[-10.53, 13.27, 7.7], [-12.63, 13.02, 7.28], [-12.63, 12.0, 9.03], [-10.53, 14.83, 8.86], [-10.53, 16.29, 10.31], [-10.52, 13.32, 10.34], [-12.63, 13.31, 10.52], [-12.63, 16.22, 10.18], [-12.62, 14.91, 11.87], [-10.53, 11.86, 11.85], [-10.52, 13.39, 13.35], [-14.73, 10.42, 13.35], [-12.63, 16.37, 13.35], [-12.63, 13.39, 13.35], [-12.61, 11.94, 14.86], [-10.52, 14.86, 14.79], [-10.5, 16.28, 16.32], [-10.52, 13.37, 16.29], [-12.62, 13.41, 16.42], [-12.61, 16.31, 16.29], [-12.6, 15.09, 17.96], [-10.49, 11.88, 17.62], [-14.65, 10.81, 19.2], [-12.55, 16.74, 19.12], [-6.32, 7.32, 7.7], [-8.43, 7.07, 7.28], [-8.42, 6.05, 9.03], [-6.32, 8.88, 8.86], [-6.32, 10.34, 10.31], [-6.32, 7.37, 10.34], [-8.42, 7.35, 10.52], [-8.42, 10.27, 10.18], [-8.41, 8.96, 11.87], [-6.32, 5.91, 11.85], [-6.31, 7.44, 13.35], [-6.31, 10.42, 13.35], [-8.42, 10.42, 13.35], [-8.42, 7.44, 13.35], [-8.45, 5.99, 14.86], [-6.34, 8.91, 14.79], [-6.32, 10.36, 16.29], [-6.32, 7.4, 16.27], [-8.42, 7.47, 16.43], [-8.42, 10.34, 16.31], [-8.44, 9.12, 17.98], [-6.33, 5.93, 17.6], [-6.35, 10.76, 19.24], [-8.43, 10.72, 19.32], [-6.32, 13.27, 7.7], [-8.43, 13.02, 7.28], [-8.42, 12.0, 9.03], [-10.53, 8.88, 8.86], [-10.53, 10.34, 10.31], [-6.32, 13.32, 10.34], [-8.42, 13.31, 10.52], [-12.63, 10.27, 10.18], [-12.62, 8.96, 11.87], [-6.32, 11.86, 11.85], [-6.31, 13.39, 13.35], [-10.52, 10.42, 13.35], [-12.63, 10.42, 13.35], [-8.42, 13.39, 13.35], [-8.4, 11.94, 14.86], [-10.52, 8.92, 14.81], [-10.51, 10.37, 16.32], [-10.52, 7.44, 16.33], [-8.41, 13.41, 16.41], [-12.61, 10.34, 16.26], [-12.61, 9.13, 17.94], [-6.38, 11.85, 17.6], [-10.5, 10.75, 19.22], [-12.58, 10.75, 19.15], [-2.11, 7.32, 7.7], [-4.22, 7.07, 7.28], [-4.21, 6.05, 9.03], [-2.12, 8.88, 8.86], [-2.11, 10.34, 10.31], [-2.11, 7.37, 10.34], [-4.21, 7.35, 10.52], [-4.22, 10.27, 10.18], [-4.2, 8.96, 11.87], [-2.11, 5.91, 11.85], [-2.1, 7.44, 13.35], [-6.31, 4.46, 13.35], [-4.21, 10.42, 13.35], [-4.21, 7.44, 13.35], [-4.21, 5.99, 14.86], [-2.11, 8.91, 14.82], [-2.12, 10.34, 16.36], [-2.1, 7.48, 16.38], [-4.22, 7.45, 16.42], [-4.22, 10.34, 16.26], [-4.2, 9.11, 17.93], [-2.09, 5.92, 17.62], [-6.39, 4.78, 19.21], [-4.27, 10.75, 19.13], [-14.73, 13.27, 7.7], [-0.01, 1.12, 7.28], [-0.0, 0.1, 9.03], [-14.74, 14.83, 8.86], [2.1, 4.39, 10.31], [-14.73, 13.32, 10.34], [-0.0, 1.4, 10.52], [-0.01, 4.31, 10.18], [0.0, 3.01, 11.87], [-14.74, 11.86, 11.85], [-14.73, 13.39, 13.35], [2.1, 4.46, 13.35], [0.0, 4.46, 13.35], [-0.0, 1.49, 13.35], [-0.0, 0.04, 14.87], [2.09, 2.97, 14.81], [2.11, 4.4, 16.35], [-14.72, 13.44, 16.36], [0.0, 1.49, 16.45], [0.0, 4.42, 16.33], [-0.0, 3.19, 18.0], [-14.71, 11.88, 17.58], [2.12, 4.8, 19.23], [-0.0, 4.77, 19.34], [2.1, 7.32, 7.7], [-0.01, 7.07, 7.28], [-0.0, 6.05, 9.03], [-2.12, 2.93, 8.86], [-2.11, 4.39, 10.31], [2.1, 7.37, 10.34], [-0.0, 7.35, 10.52], [-4.22, 4.31, 10.18], [-4.2, 3.01, 11.87], [2.1, 5.91, 11.85], [2.1, 7.44, 13.35], [-2.1, 4.46, 13.35], [-4.21, 4.46, 13.35], [0.0, 7.44, 13.35], [0.02, 5.99, 14.86], [-2.1, 2.96, 14.8], [-2.1, 4.36, 16.36], [2.12, 7.41, 16.3], [0.0, 7.43, 16.44], [-4.21, 4.41, 16.29], [-4.22, 3.18, 17.94], [2.05, 5.95, 17.66], [-2.13, 4.8, 19.21], [-4.27, 4.79, 19.15], [-5.16, 9.62, 37.52], [-7.98, 5.64, 35.94], [-6.17, 11.77, 33.54], [-5.2, 9.57, 31.95], [-3.78, 11.58, 29.19], [-6.17, 11.76, 27.43], [-5.19, 9.66, 25.59], [-5.93, 11.19, 22.12], [-10.53, 8.03, 19.61], [-8.53, 12.0, 37.52], [-11.34, 8.02, 35.94], [-9.54, 14.15, 33.54], [-8.57, 11.95, 31.95], [-7.14, 13.96, 29.19], [-9.53, 14.15, 27.43], [-8.59, 11.89, 25.46], [-7.46, 13.86, 23.63], [-10.55, 13.99, 19.65], [-8.95, 7.84, 37.52], [-7.55, 9.81, 35.94], [-9.96, 9.99, 33.54], [-8.99, 7.79, 31.95], [-7.56, 9.79, 29.19], [-9.95, 9.98, 27.43], [-8.96, 7.75, 25.46], [-7.18, 8.69, 22.5], [-11.03, 10.92, 22.13], [-11.89, 14.39, 37.52], [-14.71, 10.4, 35.94], [-12.9, 16.53, 33.54], [-11.93, 14.33, 31.95], [-10.51, 16.34, 29.19], [-12.9, 16.53, 27.43], [-11.91, 14.3, 25.24], [-10.29, 14.53, 22.72], [3.2, 4.92, 21.93], [-12.31, 10.22, 37.52], [-10.92, 12.19, 35.94], [-13.32, 12.37, 33.54], [-12.35, 10.17, 31.95], [-10.93, 12.17, 29.19], [-13.32, 12.36, 27.43], [-12.35, 10.15, 25.53], [-13.81, 11.32, 22.1], [-14.72, 13.96, 19.61], [1.57, 4.86, 37.52], [-1.24, 0.88, 35.94], [0.56, 7.01, 33.54], [1.53, 4.81, 31.95], [2.96, 6.82, 29.19], [0.57, 7.0, 27.43], [1.6, 4.79, 25.56], [1.68, 7.04, 22.97], [-2.07, 8.02, 19.52], [-15.68, 12.6, 37.52], [-14.29, 14.57, 35.94], [0.14, 2.84, 33.54], [-15.72, 12.55, 31.95], [-14.3, 14.55, 29.19], [0.15, 2.84, 27.43], [-15.83, 12.54, 25.51], [-14.31, 14.29, 23.6], [-2.16, 2.08, 19.73], [-1.79, 7.24, 37.52], [-4.61, 3.26, 35.94], [-2.8, 9.39, 33.54], [-1.83, 7.19, 31.95], [-0.41, 9.2, 29.19], [-2.8, 9.38, 27.43], [-1.74, 7.18, 25.33], [-4.62, 3.42, 23.44], [-2.96, 10.46, 22.11], [-2.21, 3.08, 37.52], [-0.82, 5.05, 35.94], [-3.22, 5.22, 33.54], [-2.25, 3.02, 31.95], [-0.83, 5.03, 29.19], [-3.22, 5.22, 27.43], [-2.26, 3.03, 25.44], [-0.55, 5.19, 23.54], [-3.01, 5.39, 21.97], [-5.58, 5.46, 37.52], [-4.19, 7.43, 35.94], [-6.59, 7.6, 33.54], [-5.62, 5.41, 31.95], [-4.2, 7.41, 29.19], [-6.59, 7.6, 27.43], [-5.54, 5.53, 25.34], [-4.6, 7.78, 23.53], [-6.39, 7.99, 19.71]], "relaxed_positions_A": [[-10.53, 13.27, 7.7], [-12.63, 13.02, 7.28], [-12.63, 12.0, 9.03], [-10.53, 14.83, 8.86], [-10.53, 16.29, 10.31], [-10.52, 13.32, 10.34], [-12.63, 13.31, 10.52], [-12.63, 16.22, 10.18], [-12.62, 14.91, 11.87], [-10.53, 11.86, 11.85], [-10.52, 13.39, 13.35], [-14.73, 10.42, 13.35], [-12.63, 16.37, 13.35], [-12.63, 13.39, 13.35], [-12.63, 11.94, 14.85], [-10.52, 14.86, 14.79], [-10.52, 16.27, 16.3], [-10.52, 13.37, 16.28], [-12.63, 13.38, 16.4], [-12.62, 16.32, 16.29], [-12.6, 15.08, 17.95], [-10.51, 11.86, 17.59], [-14.69, 10.75, 19.2], [-12.59, 16.65, 19.2], [-6.32, 7.32, 7.7], [-8.43, 7.07, 7.28], [-8.42, 6.05, 9.03], [-6.32, 8.88, 8.86], [-6.32, 10.34, 10.31], [-6.32, 7.37, 10.34], [-8.42, 7.35, 10.52], [-8.42, 10.27, 10.18], [-8.41, 8.96, 11.87], [-6.32, 5.91, 11.85], [-6.31, 7.44, 13.35], [-6.31, 10.42, 13.35], [-8.42, 10.42, 13.35], [-8.42, 7.44, 13.35], [-8.42, 5.99, 14.86], [-6.31, 8.91, 14.79], [-6.32, 10.32, 16.31], [-6.32, 7.42, 16.3], [-8.42, 7.43, 16.41], [-8.42, 10.36, 16.29], [-8.41, 9.12, 17.96], [-6.32, 5.93, 17.62], [-6.31, 10.75, 19.23], [-8.43, 10.7, 19.21], [-6.32, 13.27, 7.7], [-8.43, 13.02, 7.28], [-8.42, 12.0, 9.03], [-10.53, 8.88, 8.86], [-10.53, 10.34, 10.31], [-6.32, 13.32, 10.34], [-8.42, 13.31, 10.52], [-12.63, 10.27, 10.18], [-12.62, 8.96, 11.87], [-6.32, 11.86, 11.85], [-6.31, 13.39, 13.35], [-10.52, 10.42, 13.35], [-12.63, 10.42, 13.35], [-8.42, 13.39, 13.35], [-8.41, 11.94, 14.85], [-10.52, 8.91, 14.79], [-10.51, 10.32, 16.3], [-10.52, 7.43, 16.32], [-8.42, 13.39, 16.39], [-12.62, 10.36, 16.26], [-12.61, 9.13, 17.92], [-6.34, 11.84, 17.59], [-10.51, 10.74, 19.19], [-12.6, 10.73, 19.11], [-2.11, 7.32, 7.7], [-4.22, 7.07, 7.28], [-4.21, 6.05, 9.03], [-2.12, 8.88, 8.86], [-2.11, 10.34, 10.31], [-2.11, 7.37, 10.34], [-4.21, 7.35, 10.52], [-4.22, 10.27, 10.18], [-4.2, 8.96, 11.87], [-2.11, 5.91, 11.85], [-2.1, 7.44, 13.35], [-6.31, 4.46, 13.35], [-4.21, 10.42, 13.35], [-4.21, 7.44, 13.35], [-4.2, 6.0, 14.86], [-2.11, 8.91, 14.81], [-2.11, 10.34, 16.32], [-2.11, 7.43, 16.34], [-4.22, 7.43, 16.42], [-4.21, 10.37, 16.29], [-4.23, 9.14, 17.95], [-2.09, 5.88, 17.61], [-6.32, 4.8, 19.23], [-4.22, 10.73, 19.18], [-14.73, 13.27, 7.7], [-0.01, 1.12, 7.28], [-0.0, 0.1, 9.03], [-14.74, 14.83, 8.86], [2.1, 4.39, 10.31], [-14.73, 13.32, 10.34], [-0.0, 1.4, 10.52], [-0.01, 4.31, 10.18], [0.0, 3.01, 11.87], [-14.74, 11.86, 11.85], [-14.73, 13.39, 13.35], [2.1, 4.46, 13.35], [0.0, 4.46, 13.35], [0.0, 1.49, 13.35], [0.0, 0.04, 14.86], [2.1, 2.96, 14.8], [2.1, 4.38, 16.32], [-14.74, 13.38, 16.32], [-0.01, 1.48, 16.41], [0.0, 4.41, 16.31], [0.01, 3.17, 17.97], [-14.73, 11.84, 17.58], [2.11, 4.77, 19.21], [0.0, 4.74, 19.24], [2.1, 7.32, 7.7], [-0.01, 7.07, 7.28], [-0.0, 6.05, 9.03], [-2.12, 2.93, 8.86], [-2.11, 4.39, 10.31], [2.1, 7.37, 10.34], [-0.0, 7.35, 10.52], [-4.22, 4.31, 10.18], [-4.2, 3.01, 11.87], [2.1, 5.91, 11.85], [2.1, 7.44, 13.35], [-2.1, 4.46, 13.35], [-4.21, 4.46, 13.35], [0.0, 7.44, 13.35], [-0.01, 5.99, 14.86], [-2.1, 2.96, 14.79], [-2.1, 4.37, 16.3], [2.1, 7.42, 16.29], [-0.0, 7.44, 16.41], [-4.21, 4.42, 16.29], [-4.2, 3.19, 17.94], [2.11, 5.91, 17.61], [-2.12, 4.78, 19.22], [-4.22, 4.78, 19.18], [-4.8, 9.51, 37.57], [-7.62, 5.52, 35.99], [-5.81, 11.65, 33.59], [-4.84, 9.45, 32.0], [-3.42, 11.46, 29.24], [-5.81, 11.65, 27.48], [-4.83, 9.48, 25.55], [-6.33, 10.82, 22.16], [-10.55, 7.94, 19.6], [-8.17, 11.89, 37.57], [-10.98, 7.9, 35.99], [-9.18, 14.03, 33.59], [-8.21, 11.83, 32.0], [-6.78, 13.84, 29.24], [-9.17, 14.03, 27.48], [-8.21, 11.82, 25.58], [-7.46, 13.23, 23.22], [-10.46, 13.89, 19.59], [-8.59, 7.72, 37.57], [-7.19, 9.69, 35.99], [-9.6, 9.87, 33.59], [-8.63, 7.67, 32.0], [-7.2, 9.67, 29.24], [-9.59, 9.86, 27.48], [-8.62, 7.72, 25.51], [-7.73, 8.3, 22.71], [-10.88, 10.76, 22.06], [-11.53, 14.27, 37.57], [-14.35, 10.29, 35.99], [-12.54, 16.41, 33.59], [-11.57, 14.21, 32.0], [-10.15, 16.22, 29.24], [-12.54, 16.41, 27.48], [-11.55, 14.12, 25.4], [-10.33, 13.81, 22.68], [2.53, 4.46, 21.99], [-11.95, 10.1, 37.57], [-10.56, 12.07, 35.99], [-12.96, 12.25, 33.59], [-11.99, 10.05, 32.0], [-10.57, 12.06, 29.24], [-12.96, 12.24, 27.48], [-12.0, 10.03, 25.68], [-13.75, 10.73, 22.11], [-14.7, 13.87, 19.57], [1.93, 4.74, 37.57], [-0.88, 0.76, 35.99], [0.92, 6.89, 33.59], [1.89, 4.69, 32.0], [3.32, 6.7, 29.24], [0.93, 6.88, 27.48], [2.0, 4.65, 25.69], [2.03, 7.23, 22.8], [-2.09, 7.98, 19.52], [-15.32, 12.48, 37.57], [-13.93, 14.45, 35.99], [0.5, 2.72, 33.59], [-15.36, 12.43, 32.0], [-13.94, 14.44, 29.24], [0.51, 2.72, 27.48], [-15.47, 12.42, 25.44], [-13.71, 13.34, 23.48], [-2.15, 1.99, 19.69], [-1.43, 7.12, 37.57], [-4.25, 3.14, 35.99], [-2.44, 9.27, 33.59], [-1.47, 7.07, 32.0], [-0.05, 9.08, 29.24], [-2.44, 9.27, 27.48], [-1.47, 7.13, 25.45], [-4.29, 3.45, 23.38], [-2.38, 10.65, 22.04], [-1.85, 2.96, 37.57], [-0.46, 4.93, 35.99], [-2.86, 5.1, 33.59], [-1.89, 2.91, 32.0], [-0.47, 4.91, 29.24], [-2.86, 5.1, 27.48], [-1.9, 2.93, 25.5], [-0.02, 5.24, 23.62], [-2.54, 5.31, 21.99], [-5.22, 5.34, 37.57], [-3.83, 7.31, 35.99], [-6.23, 7.49, 33.59], [-5.26, 5.29, 32.0], [-3.84, 7.29, 29.24], [-6.23, 7.48, 27.48], [-5.28, 5.42, 25.43], [-5.06, 7.49, 23.38], [-6.35, 7.97, 19.75]], "largest_force_eV_per_A": 0.084}, "notes_on_the_results": {"warnings": ["Sb₂Te has few states at its Fermi level, which its faces, strain or doping can therefore move, and it's calculated without spin–orbit coupling.", "The joined cell has rearranged, moving an atom of Te in Sb₂Te by 3.9 Å, and another search could end elsewhere.", "The crystals have begun to react or mix, and the values include that. These atoms have lost at least half of their shortest bonds to their own crystal, and are bonded to the other: 2 Sb of Sb₂Te (from Te to Nb) and 5 Te of Sb₂Te (from Sb to Nb).", "In the joined cell, through much of the slab of Sb₂Te, some distances between neighbours have changed by about 1.0 Å beyond any strain, so it may no longer have the structure that is named."]}, "run_times": ["structure search with the learned potential PET-MAD and D3 (234 atoms): 484 s on 16 vCPUs (AMD EPYC).", "r²SCAN+rVV10 relaxation of a slab in our DFT code, 6 runs (90 to 234 atoms): 48 to 3,818 s each on 16 vCPUs (AMD EPYC, Intel Xeon).", "r²SCAN+rVV10 single point of a slab in our DFT code, 2 runs (234 atoms): 704 to 885 s each on 60 vCPUs (AMD EPYC).", "r²SCAN+rVV10 single point of a slab in our DFT code, 3 runs (90 to 144 atoms): 120 to 226 s each on 16 vCPUs (Intel Xeon)."]}